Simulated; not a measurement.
{"formula": "K2Ag2BaCl6", "space_group": "C2/m", "property": "effective masses", "method": {"name": "r²SCAN+rVV10 without spin–orbit coupling or phonons, as the bare bands' conductivity masses, averaged over each edge's carriers at 300 K", "program": "The DFT code and BoltzTraP2 26.3.1", "known_error": "We have no test on bands as narrow as its holes', whose masses depend strongly on the functional, and whose real carriers often hop as small polarons, while in our tests the electrons' masses of 12 semiconductors were 8% off HSE06's."}, "notes": ["A carrier's mass is the harmonic mean over directions.", "The distance to the next band is the least at one k-point, among the states within 0.1 eV of the edge.", "Coordinates of k are in the reciprocal axes of the conventional cell.", "The remaining notes are on the crystal's structure and ground state.", "r²SCAN+rVV10 puts Cu's and Ag's filled d levels too high, so such a compound's gap is typically 1 to 2 eV too narrow, and can close."], "structure": {"cell": {"a": 13.703, "b": 7.574, "c": 7.274, "beta": 115.84}, "sites": [["K", "4i", 0.2395, 0, 0.6669], ["Ag", "4i", 0.4335, 0, 0.2892], ["Ba", "2a", 0, 0, 0], ["Cl", "4i", 0.237, 0, 0.0862], ["Cl", "8j", 0.0793, 0.2621, 0.3496]], "relaxed_in": "r²SCAN+rVV10", "starting_structure": "a calculated one from the Alexandria database"}, "values": {"electron_mass_mₑ": 0.52, "electron_masses_by_direction_mₑ": {"normal to the bc plane": 0.43, "along b": 0.54, "along c": 0.61}, "electron_density_of_states_mass_mₑ": 0.51, "effective_density_of_conduction_states_at_300_K_per_cm3": 9.2e+18, "conduction_bottom_at": "Γ", "distance_to_the_next_conduction_band_eV": 1.6, "hole_mass_mₑ": 3.3, "hole_masses_by_direction_mₑ": {"along b": 1.8, "at 20° from a": 3.8, "at 20° from the normal to the ab plane": 13}, "hole_density_of_states_mass_mₑ": 3.4, "effective_density_of_valence_states_at_300_K_per_cm3": 1.6e+20, "valence_top_at": "zone-boundary point k = (0, 0, 0.5)", "distance_to_the_next_valence_band_eV": 0.08}, "ground_state": {"method": "r²SCAN+rVV10", "program": "dft", "energy_above_hull_meV_per_atom": 107, "magnetic_order": "none"}, "run_times": {"this_property": ["r²SCAN+rVV10 single point with band energies, 5 runs (11 atoms, 30 k-points): from 7 s (bands at 50 k-points) to 24 s (bands at 250 k-points) on 16 vCPUs (Intel Xeon), summing to 82 s.", "BoltzTraP2, band interpolation and Boltzmann transport (11 atoms, 4 bands, 521 irreducible k-points): 5 s on 4 vCPUs (AMD EPYC).", "Together these used 22 vCPU-minutes."]}}